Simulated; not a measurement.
{"material": "amorphous La₀.₈Ga₀.₂O₁.₅ on 4H-SiC", "family": "amorphous insulators on GaN and silicon carbide", "design": {"channel": "4H-SiC", "host": "La", "guest": "Ga", "share": 0.2, "nitrogen": 0}, "what": "one cell of amorphous La₀.₈Ga₀.₂O₁.₅", "formula": "Ga8La32O60", "method": "Quenched from the melt with the learned potential PET-MAD, which also gave the vibrations, and relaxed with its cell in r²SCAN (our DFT code). The gap with vibrations is from one snapshot, so its difference from the gap at rest is noisy. A gap is at Γ. It passes over one filled level for every 20 anions, and up to as many empty ones that are spread over fewer than ten atoms. The optical permittivity is from r²SCAN in VASP.", "check_against_measurements": {"summary": "Barriers for holes were compared with 18 photoemission values from three groups, mostly of simple oxides on GaN. A change of insulator within one group's values was 0.63 eV off, against 1.03 eV for predicting no change, but among the metal oxides alone it was hardly better than predicting no change. Barriers for electrons failed the same check (1.6 eV off, no better than no change), and oxynitrides, the interface's own dipole and the other properties are unchecked.", "properties": {"barrier for holes": {"bar": "missed, with an error in a change of 0.63 eV, where 0.5 was allowed and predicting no change gives 1.03", "least_change_taken_as_resolved": "0.65 eV"}}, "failed": {"barrier for electrons": "an error in a change of 1.63 eV, against a bar of 0.50 and 1.60 for predicting no change"}}, "known_limit": "Against 12 measured cases on GaN and SiC, ten of this method's conduction edges were within about 0.8 eV, as often high as low. MgO's was about 3 eV too low, and that of an oxide of Al and Ti 1.5 eV too high. So a change in the barrier for electrons between insulators was no better than predicting none.", "caveats": ["By our own rule, a cell is partly crystallised if its cations' strongest Bragg peak is over half a perfect crystal's. Glassy ones have 0.15 to 0.4 of it, and some lie between.", "The hybrid's gaps of these glasses can miss those of real films by about 2 eV either way. Silica's is 9.9 eV against a measured 8.9 (Afanas'ev and Stesmans, 2000), and MgO's barriers on GaN are 2.3 eV for holes and 0.1 for electrons, against a measured 1.2 and 2.8 (Supardan and colleagues, 2019)."], "quench_ps": 14.4, "partly_crystallised": false, "density_g_cm3": 5.998, "optical_permittivity_zz": 4.082, "gap_ev": {"r2scan": 3.904, "hse06": 4.896, "dielectric_dependent_pbe0": 5.586, "dielectric_dependent_pbe0_with_vibrations": 5.464}, "cations": {"Ga": {"anions_around": 4.0, "median_bond_angstrom": 1.851}, "La": {"anions_around": 6.656, "median_bond_angstrom": 2.483}}, "largest_force_left_ev_angstrom": 0.042, "structure_from_learned_potential": {"lattice_angstrom": [[11.854, 0.0, 0.0], [0.0, 11.854, 0.0], [0.0, 0.0, 11.854]], "sites_fractional": [["O", 0.1315, 0.7906, 0.3194], ["La", 0.9874, 0.9459, 0.3352], ["O", 0.9342, 0.5795, 0.1783], ["O", 0.0305, 0.1539, 0.9456], ["La", 0.7876, 0.8758, 0.5529], ["La", 0.3083, 0.8566, 0.7849], ["O", 0.438, 0.5757, 0.4417], ["La", 0.8808, 0.2987, 0.5311], ["O", 0.3222, 0.9351, 0.1475], ["O", 0.6572, 0.4892, 0.0541], ["La", 0.5644, 0.0754, 0.8544], ["O", 0.7167, 0.4293, 0.5054], ["La", 0.0345, 0.4121, 0.1212], ["O", 0.7612, 0.172, 0.8777], ["O", 0.6513, 0.7266, 0.6012], ["Ga", 0.4255, 0.1809, 0.5556], ["La", 0.5339, 0.4062, 0.4157], ["La", 0.3297, 0.4318, 0.1236], ["O", 0.1808, 0.5691, 0.1209], ["La", 0.0068, 0.8235, 0.8292], ["O", 0.5075, 0.3918, 0.218], ["O", 0.2243, 0.4252, 0.3243], ["La", 0.2761, 0.6269, 0.3205], ["Ga", 0.1499, 0.1008, 0.8642], ["O", 0.8238, 0.1426, 0.4111], ["O", 0.2776, 0.0419, 0.9383], ["O", 0.2058, 0.615, 0.4949], ["O", 0.2298, 0.2653, 0.1323], ["O", 0.3272, 0.3002, 0.5436], ["La", 0.6336, 0.3217, 0.6921], ["La", 0.1853, 0.5802, 0.8857], ["O", 0.4975, 0.4608, 0.6882], ["Ga", 0.5773, 0.5347, 0.1789], ["O", 0.4756, 0.1915, 0.709], ["O", 0.5826, 0.3455, 0.8729], ["O", 0.7058, 0.623, 0.8404], ["O", 0.0734, 0.9196, 0.0455], ["O", 0.4565, 0.6028, 0.107], ["O", 0.8252, 0.3872, 0.7143], ["La", 0.5261, 0.5313, 0.8931], ["La", 0.9596, 0.31, 0.8418], ["La", 0.6238, 0.799, 0.7905], ["Ga", 0.4676, 0.9344, 0.5763], ["O", 0.8564, 0.6942, 0.4641], ["O", 0.3572, 0.0414, 0.5418], ["O", 0.5849, 0.9375, 0.4764], ["La", 0.7925, 0.5792, 0.646], ["O", 0.3566, 0.1173, 0.3008], ["La", 0.8131, 0.5988, 0.0108], ["La", 0.3704, 0.6147, 0.6254], ["O", 0.8723, 0.389, 0.0093], ["O", 0.92, 0.1471, 0.6819], ["O", 0.0906, 0.4229, 0.9319], ["O", 0.2483, 0.7833, 0.9591], ["O", 0.8885, 0.8666, 0.1563], ["O", 0.8979, 0.7416, 0.6887], ["O", 0.5378, 0.16, 0.028], ["La", 0.3084, 0.9327, 0.3601], ["Ga", 0.8788, 0.205, 0.277], ["O", 0.8758, 0.9563, 0.8774], ["O", 0.71, 0.985, 0.7146], ["O", 0.7689, 0.1602, 0.1757], ["Ga", 0.7436, 0.8443, 0.2087], ["O", 0.0049, 0.1239, 0.2304], ["O", 0.5597, 0.2142, 0.4812], ["La", 0.3325, 0.3272, 0.7685], ["O", 0.6428, 0.5614, 0.3169], ["Ga", 0.8266, 0.0666, 0.7785], ["La", 0.9103, 0.0438, 0.0512], ["O", 0.6887, 0.7168, 0.1367], ["La", 0.842, 0.5386, 0.3534], ["O", 0.1698, 0.2117, 0.7564], ["O", 0.9855, 0.914, 0.5314], ["O", 0.6088, 0.9291, 0.2071], ["La", 0.6468, 0.0712, 0.342], ["O", 0.9994, 0.6698, 0.9508], ["O", 0.3909, 0.803, 0.5389], ["La", 0.4879, 0.8062, 0.104], ["O", 0.5468, 0.8987, 0.9413], ["La", 0.3729, 0.1275, 0.1099], ["O", 0.4144, 0.7701, 0.2943], ["O", 0.2361, 0.483, 0.7054], ["O", 0.9687, 0.4966, 0.5298], ["O", 0.1333, 0.9733, 0.7707], ["O", 0.1484, 0.0353, 0.4055], ["La", 0.5628, 0.7314, 0.4144], ["La", 0.0458, 0.7145, 0.545], ["La", 0.1812, 0.2147, 0.3218], ["La", 0.687, 0.2916, 0.0358], ["O", 0.0675, 0.2492, 0.4972], ["Ga", 0.2244, 0.9202, 0.0295], ["O", 0.7799, 0.9016, 0.3553], ["O", 0.4423, 0.6962, 0.7967], ["O", 0.9174, 0.3529, 0.2997], ["O", 0.1654, 0.7287, 0.723], ["La", 0.1642, 0.422, 0.5238], ["La", 0.0586, 0.7315, 0.1323], ["O", 0.48, 0.9358, 0.7281], ["La", 0.0997, 0.079, 0.5984], ["O", 0.3442, 0.4546, 0.9271]]}, "structure_after_r2scan": {"lattice_angstrom": [[11.465, 0.058, -0.109], [0.058, 11.988, -0.267], [-0.109, -0.267, 12.019]], "sites_fractional": [["O", 0.1331, 0.7902, 0.3194], ["La", 0.9743, 0.968, 0.337], ["O", 0.93, 0.5861, 0.1855], ["O", 0.0257, 0.1454, 0.9427], ["La", 0.7858, 0.8768, 0.5551], ["La", 0.3204, 0.8579, 0.8097], ["O", 0.4374, 0.572, 0.4444], ["La", 0.8821, 0.2957, 0.5306], ["O", 0.3086, 0.9283, 0.1627], ["O", 0.644, 0.4977, 0.0513], ["La", 0.5566, 0.09, 0.8416], ["O", 0.7115, 0.4361, 0.5058], ["La", 0.0396, 0.4235, 0.1347], ["O", 0.7652, 0.163, 0.8916], ["O", 0.6524, 0.7345, 0.6141], ["Ga", 0.4264, 0.1804, 0.5434], ["La", 0.5297, 0.403, 0.4126], ["La", 0.3383, 0.3972, 0.1054], ["O", 0.1749, 0.5753, 0.1215], ["La", 0.012, 0.8215, 0.8355], ["O", 0.5171, 0.3819, 0.2134], ["O", 0.212, 0.4158, 0.295], ["La", 0.2789, 0.6196, 0.3059], ["Ga", 0.1538, 0.0943, 0.8688], ["O", 0.8325, 0.1347, 0.3984], ["O", 0.2774, 0.0318, 0.9501], ["O", 0.1992, 0.6113, 0.4831], ["O", 0.2776, 0.2247, 0.1433], ["O", 0.335, 0.297, 0.4958], ["La", 0.637, 0.3268, 0.6788], ["La", 0.1867, 0.5809, 0.9031], ["O", 0.4951, 0.4648, 0.6835], ["Ga", 0.5684, 0.5291, 0.1818], ["O", 0.469, 0.2, 0.698], ["O", 0.603, 0.353, 0.8581], ["O", 0.7156, 0.634, 0.8417], ["O", 0.0619, 0.9117, 0.0337], ["O", 0.4297, 0.5908, 0.1374], ["O", 0.8373, 0.3889, 0.712], ["La", 0.5348, 0.5341, 0.8765], ["La", 0.9633, 0.307, 0.8497], ["La", 0.635, 0.8121, 0.8026], ["Ga", 0.454, 0.9339, 0.5819], ["O", 0.8585, 0.6946, 0.4709], ["O", 0.3463, 0.0471, 0.5491], ["O", 0.5699, 0.9355, 0.4802], ["La", 0.8012, 0.5833, 0.6481], ["O", 0.407, 0.1006, 0.3166], ["La", 0.8115, 0.5985, 0.0154], ["La", 0.3611, 0.6201, 0.6275], ["O", 0.8719, 0.3977, 0.01], ["O", 0.9213, 0.1454, 0.6894], ["O", 0.111, 0.41, 0.9487], ["O", 0.2605, 0.7787, 0.9789], ["O", 0.8781, 0.8818, 0.1606], ["O", 0.9062, 0.7478, 0.6867], ["O", 0.508, 0.1984, 0.9966], ["La", 0.3109, 0.9234, 0.3641], ["Ga", 0.8752, 0.2075, 0.2692], ["O", 0.8581, 0.9429, 0.8726], ["O", 0.706, 0.9957, 0.7077], ["O", 0.7588, 0.1688, 0.1671], ["Ga", 0.7266, 0.8564, 0.2028], ["O", 0.0051, 0.1266, 0.2207], ["O", 0.5737, 0.2167, 0.491], ["La", 0.3273, 0.3324, 0.7686], ["O", 0.6434, 0.5658, 0.3129], ["Ga", 0.8302, 0.0646, 0.7818], ["La", 0.8989, 0.046, 0.0467], ["O", 0.6734, 0.7306, 0.1238], ["La", 0.8429, 0.5373, 0.3586], ["O", 0.1777, 0.2034, 0.7676], ["O", 0.9875, 0.9228, 0.5284], ["O", 0.5913, 0.949, 0.1913], ["La", 0.6304, 0.0669, 0.3546], ["O", 0.9994, 0.6669, 0.953], ["O", 0.3754, 0.8047, 0.5386], ["La", 0.4699, 0.7899, 0.1015], ["O", 0.5158, 0.9141, 0.9458], ["La", 0.4241, 0.0872, 0.1183], ["O", 0.4231, 0.7671, 0.295], ["O", 0.2293, 0.477, 0.6952], ["O", 0.9641, 0.4869, 0.5255], ["O", 0.1358, 0.9694, 0.7699], ["O", 0.1514, 0.04, 0.3991], ["La", 0.5646, 0.7256, 0.4236], ["La", 0.0557, 0.7312, 0.5424], ["La", 0.215, 0.2071, 0.321], ["La", 0.684, 0.3006, 0.0333], ["O", 0.0714, 0.2481, 0.5085], ["Ga", 0.2177, 0.9213, 0.0381], ["O", 0.7577, 0.8903, 0.3556], ["O", 0.452, 0.7001, 0.8004], ["O", 0.9111, 0.3537, 0.3007], ["O", 0.1795, 0.7244, 0.7307], ["La", 0.1598, 0.4246, 0.5099], ["La", 0.0514, 0.7402, 0.1408], ["O", 0.4796, 0.9376, 0.7288], ["La", 0.1102, 0.0795, 0.6007], ["O", 0.3541, 0.4581, 0.9227]]}, "run_times": ["r²SCAN and HSE06 on the channel's crystal in our DFT code (8 atoms): 8 s on 16 vCPUs (Intel Xeon).", "melt, quench and vibrations of the glass with PET-MAD, 6 runs (100 atoms): 1,781 to 2,441 s each on 4 vCPUs (AMD EPYC).", "r²SCAN relaxation of the glass in our DFT code, 6 runs (100 atoms): 227 to 1,000 s each on 16 vCPUs (AMD EPYC, Intel Xeon).", "levels of the glass in our DFT code, once with HSE06 and twice with dielectric-dependent PBE0, 6 runs (100 atoms): 299 to 609 s each on 16 vCPUs (AMD EPYC).", "melt and quench of the insulator on the channel with PET-MAD, 10 runs (270 atoms): 786 to 2,167 s each on 16 vCPUs (AMD EPYC, Intel Xeon).", "r²SCAN relaxation of the stack in our DFT code, 10 runs (366 atoms): 319 to 1,070 s each on 16 vCPUs (AMD EPYC, Intel Xeon)."]}